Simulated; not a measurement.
{"formula": "La4CoZn3", "space_group": "P4/mmm", "property": "relaxed structure and formation energy", "method": {"name": "r²SCAN", "program": "dft", "known_error": "On magnetic metals in our tests, it missed measured formation enthalpies by 0.08 eV per atom and volumes by 2% on average. Its competing phases and elements may have used any of our builds. Put on one zero, their energies agreed within 0.13 meV per atom in nine of ten, but about one magnetic run in fifty ended in another state."}, "notes": ["A learned potential took the relaxation's first steps, and DFT finished it. No distortion of lower symmetry was looked for, except any that an order of spins or orbitals brings, so the crystal may be unstable against one.", "The hull is built from a list of measured and predicted phases of these elements, in the same method. Most of those were relaxed by a learned potential and then loosely by DFT, which in a few left the potential's cell as it was.", "In our tests the cohesive energies of 22 transition metals missed by 0.4 eV per atom on average, and a compound carries its elements' errors in proportion.", "The states at the Fermi level are averaged over about 0.1 eV.", "A label such as La1 counts that element's sites, in the structure's order.", "The formation energy is relative to double hcp La, ferromagnetic fcc Co (lower in r²SCAN than its usual form) and hcp Zn.", "Our list of phases has no other structure of this formula, so none was compared.", "r²SCAN puts the magnetic metals Cr, Fe and Co too low in energy beside many of their compounds, so one that has been made can seem unstable, most of all where that element is among its competing phases. In our tests, the formation energies of CoSb, Co₂P, Zr₂Co, HfCo₂, FeGe, FeSi and Cr₃Si lay about 0.1 to 0.2 eV per atom above measured ones, but those of Pt's alloys with Cr or Fe (CrPt₃, FePt, FePt₃ and Fe₃Pt) lay about as far below.", "r²SCAN can give a metal moments that are too large, or that the real one lacks, and can choose the wrong order."], "values": {"formation_energy_eV_per_atom": -0.23, "energy_above_hull_meV_per_atom": 34, "cohesive_energy_eV_per_atom": 3.34, "band_gap_eV": 0.0, "states_at_fermi_level_per_eV_per_atom": 0.8, "unenhanced_sommerfeld_coefficient_mJ_per_K2_per_mol_of_atoms": 1.88, "density_g_per_cm3": 6.56, "volume_Å3_per_atom": 25.64, "magnetic_order": "ferromagnetic", "kind_of_order_is_decided_in_this_method": true, "net_moment_μB_per_formula_unit": 1.09, "dimensions_of_bonding": 3, "is_polar": false, "nearest_neighbours_Å": {"La–Co": 3.13, "La–Zn": 3.23}, "neighbours": {"La1": "4 Co at 3.13 Å, 4 Zn at 3.27 Å and 6 La (1 at 3.46, 4 at 3.69 and 1 at 3.88 Å)", "La2": "8 Zn (4 at 3.23 and 4 at 3.24 Å) and 6 La (4 at 3.69, 1 at 3.81 and 1 at 3.88 Å)", "Co": "8 La at 3.13 Å [cube]", "Zn1": "8 La at 3.23 Å", "Zn2": "8 La (4 at 3.24 and 4 at 3.27 Å)"}, "shortest_distances_of_other_pairs_Å": {"Co–Zn": 3.69, "Co–Co": 3.69, "Zn–Zn": 3.69}, "lowest_mixture_of_other_formulas": [{"formula": "LaZn", "space_group": "Pm-3m", "share_of_atoms": 0.75, "formation_energy_eV_per_atom": -0.329, "structure_is_from": "the Materials Project"}, {"formula": "LaCo", "space_group": "P6_3/mmc", "share_of_atoms": 0.25, "formation_energy_eV_per_atom": -0.07, "structure_is_from": "our own calculations"}], "energy_above_that_mixture_meV_per_atom": 34}, "structure": {"cell": {"a": 3.695, "c": 15.022}, "sites": [["La", "2g", 0, 0, 0.115], ["La", "2g", 0, 0, 0.3732], ["Co", "1c", 0.5, 0.5, 0], ["Zn", "1d", 0.5, 0.5, 0.5], ["Zn", "2h", 0.5, 0.5, 0.2455]], "relaxed_in": "r²SCAN", "before_relaxation": {"source": "a calculated one from the Alexandria database", "space_group": "P4/mmm", "cell": {"a": 3.677, "c": 14.96}, "sites": [["La", "2g", 0, 0, 0.1085], ["La", "2g", 0, 0, 0.3721], ["Co", "1c", 0.5, 0.5, 0], ["Zn", "1d", 0.5, 0.5, 0.5], ["Zn", "2h", 0.5, 0.5, 0.2439]]}}, "run_times": {"relaxation_and_ground_state": ["The learned potential PET-OMat, first guess at the structure, which DFT may not use (8 atoms): 12 s on 4 vCPUs (AMD EPYC).", "r²SCAN single point, 4 runs (8 atoms): from 14 s (256 k-points, light settings) to 79 s (484 k-points, spin-polarised) on 4 vCPUs (AMD EPYC), summing to 2.5 min.", "r²SCAN single point, 7 runs (spin-polarised): from 12 s (16 atoms, 128 k-points, light settings) to 37 s (32 atoms, 64 k-points, light settings) on 16 vCPUs (AMD EPYC), summing to 2.2 min.", "r²SCAN relaxation (8 atoms, 196 k-points, spin-polarised, 5 steps): 20 s on 16 vCPUs (AMD EPYC).", "r²SCAN single point with band energies (8 atoms, 484 k-points, bands at 123 k-points, spin-polarised): 29 s on 16 vCPUs (AMD EPYC).", "Together these used 59 vCPU-minutes."]}}